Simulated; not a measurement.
{"step": "RuF5* → RuF4* + F*", "covered_by": "H*, 10 in the cell, or 10.3 a nm²", "face": "CsCl-type RuSi(110)", "about": "Part of a network of reactions for the thermal atomic layer deposition of RuSi on itself. The slab was cut from the crystal at rev-vdW-DF2's lattice (a = 2.931 Å), and is 6.3 Å thick, with its lowest 50% of atoms held and Ru and Si outermost. In rev-vdW-DF2 it had the lowest surface energy of 8 endings of 5 low-index faces that aren't polar, each in its smallest cell, at chemical potentials midway between those of the film's equilibria with its two neighbouring solids. In rev-vdW-DF2's tests of this slab with Cl, CO and an adatom, a finer k-mesh than the energies' moved an energy of adsorption by up to 0.03 eV (1.5%), a wider cell (where the site was the same) by 0.02 eV (1.1%), and more held layers by 0.04 eV (2.2%), where the percentages are of those energies' mean size. The film is taken to be this form of the crystal, though it may grow in another, or be amorphous.", "method": "Plane-wave PAW DFT in our DFT code. rev-vdW-DF2 made the structures and vibrations, from starts that learned potentials proposed, and r²SCAN+rVV10, optB88-vdW and RPBE are single points on those structures. optB88-vdW is close kin to rev-vdW-DF2, so their agreement shows little. RPBE has no dispersion, so it binds large fragments too weakly, to the slab and to each other. A star marks what is adsorbed. Energies are electronic, with no zero-point energy unless they say so. PET-MAD ran with D3 dispersion. The slab is Ru32Si32, with its lowest 32 atoms held, in a cell of 0.97 nm² by 22.5 Å, with a dipole correction. Its k-mesh is 2×2 shifted for structures and 3×3 for energies, which are extrapolated from a Gaussian smearing of 0.2 eV. Each energy had a search for lower electronic states. rev-vdW-DF2's also tested for a magnet, and the other methods have spin only where it found one. In a bond or a structure the slab's atoms are marked (s) and the layer's (l), and z is from the slab's highest atom under the layer alone. Atoms count as bonded within 1.22 times the sum of their covalent radii plus 0.1 Å, and hollows of different stacking aren't told apart. Wavenumbers are with the slab held still, so by the reduced mass the stretch of a bond to one of its atoms is too low, by up to about half where that atom is much the lighter. The layer is held still too, so the stretch of a heavy atom's bond to one of its light atoms can be several times too low. The layer's copies are spectators, and whatever the equation names is added to them. Every structure has that same count, which stay whole on the slab but are arranged anew, and its energy is taken against the layer alone, as its own search arranged it, which needn't be the lowest way. What is added can squeeze the spectators into the rest of a small cell, which can cost more than on a wide face at this coverage. Only a metal atom that is added, bare or in a complex, may bond to spectators, and not if one of its ligands is their like. Any other bond to one counts as another species, and so as another step. Whether such a layer would form, or last at a process's temperature, isn't tested here. Each reactant and product is at its lowest found, in a cell of its own with the whole layer. But RuF5* was sought by landing the free molecule, so a lower form may lie behind a barrier. A path may pass through such a form, and the values still count from the given one.", "the_layer_alone_in_rev-vdW-DF2": {"copies_by_their_bonds": {"H to 1 Ru": 10}}, "search": "The learned potential PET-MAD began 18 scans and 40 guesses with the bonds half made, tried tops in 64 further arrangements of the spectators, and refined the lowest. Another search began from a low pose of RuF5* that DFT had relaxed, and DFT also tried pulling that apart. DFT tried only the lowest few paths, and a lower one may exist. Moves between sites, of the spectators too, are taken to be faster than the step.", "known_errors": ["Against 15 barriers of small molecules on Ru, Rh, Ir and NiAl, derived from measurements (three are those of functionals that match molecular beams, one of them RPBE), the mean absolute error was 0.41 eV (46% of the mean size) in rev-vdW-DF2, 0.50 (55%) in r²SCAN+rVV10, 0.35 (39%) in optB88-vdW and 0.16 (18%) in RPBE. On average rev-vdW-DF2 put the 7 from the gas 0.56 eV (77%) too low, the 5 splittings on the surface 0.29 eV (31%) too low and the 3 recombinations 0.28 eV (22%) too high. In rev-vdW-DF2, 29 differences between them of over 0.2 eV (0.87 on average) were 58% off, and 86% had the right sign. So rev-vdW-DF2 missed our pass mark (0.2 eV and 25%, with differences under 50% off and 85% right in sign). RPBE met it. Trends between faces are barely tested. No measured case had a halogen, a precursor or a large ligand, or was on Mo or a silicide.", "In all 26 whole reactions that were checked against tabulated enthalpies (of metal halides, carbonyls and RuO₄), all four methods put the way from the gaseous precursor to the film too far uphill, by a mean 1.6 to 1.9 eV a molecule (47% to 57% of the mean size). Their spread doesn't show this error, and how it's shared among the steps is unknown.", "That check is of clean faces. Among spectators only two values were checked, water's binding among O on Ru and CO's barrier to burning among O on Rh (with 0.44 of a layer, against the measured 0.5), and the mean absolute error was 0.18 eV (20% of the mean size) in rev-vdW-DF2, 0.33 (37%) in r²SCAN+rVV10, 0.18 (21%) in optB88-vdW and 0.27 (30%) in RPBE. These are too few for a pass.", "A lower arrangement may exist. A fragment that is no step's reactant has seldom had such a start.", "Of 161 random states and tops on covered faces, a search twice as long from another seed found one lower by over 0.1 eV for 29 (18%), by 1.12 eV at most, and only a higher one for 25. It found one for 1 of the 2 that had none.", "In 14 random cases with no spin in the narrower cells, VASP's r²SCAN+rVV10 gave the saddles' heights over their two ends within 0.008 eV of this program's on average (1.0% of their mean size), and 0.04 eV at worst."], "outcome": "On the lowest proposed path DFT found no saddle, and its start relaxed straight to the products. The top is no stationary point: DFT relaxed it with its reacting coordinates held where PET-MAD's path was highest, and with springs on any other bond within the adsorbate that was about to part.", "top_above_the_reactants_eV": {"covered": {"rev-vdW-DF2": 0.36, "r²SCAN+rVV10": 0.46, "optB88-vdW": 0.67, "RPBE": 0.66, "range": "0.31 eV, 58% of their mean size (0.31 eV without RPBE)"}, "clean": {"rev-vdW-DF2": 0.56, "r²SCAN+rVV10": 0.78, "optB88-vdW": 0.89, "RPBE": 0.99}}, "top_above_the_free_molecule_eV": {"covered": {"rev-vdW-DF2": -3.82, "r²SCAN+rVV10": -4.18, "optB88-vdW": -4.01, "RPBE": -2.38, "range": "1.80 eV, 50% of their mean size (0.36 eV without RPBE)", "signs": "agree"}, "clean": {"rev-vdW-DF2": -3.6, "r²SCAN+rVV10": -3.76, "optB88-vdW": -3.78, "RPBE": -2.17}}, "entrance": "PET-MAD pressed the molecule through the layer onto the slab and lifted it off in several ways, and DFT relaxed only the highest point of the lowest one or two, with the height of its centre held and springs that keep its bonds from stretching far, which can raise it. A point whose layer then moved by over 0.8 Å is passed over, so the easiest way in may be lower. It lay 3.1 Å from the slab, and at 0.62 eV against the free molecule in rev-vdW-DF2. It was still 1.4 Å above the layer there, so that energy probably comes from bending the molecule or rearranging the layer, which weren't told apart. It may be a real cost of getting ready to bind, or may be the search's. In rev-vdW-DF2 it takes 0.6 eV/Å to hold it there, so it's on a steep slope, and the top lies elsewhere. The layer moved by up to 0.3 Å in that relaxation, so a point further in may lie higher.", "rates": {"about": "By transition-state theory, at kT/h over the highest in free energy of the top and the two sides, with no tunnelling, diffusion or count of equivalent paths. Where two fragments meet, a constant is per site, and is to be multiplied by both coverages. The adsorbate's atoms vibrate harmonically on a rigid slab, with imaginary modes and those under 50 cm⁻¹ raised to that, which understates the entropy of what is loosely bound. They leave out the layer's own vibrations and the entropy of its arrangements. The products apart have no energy here, so no rise to them is counted.", "°C": [200, 300, 400], "forward": {"rev-vdW-DF2_zero_point_change_to_the_top_eV": 0.02, "rev-vdW-DF2_prefactor_over_the_top_at_300_°C_per_s": "2.4e+11", "log10_rate_constant_per_s": {"rev-vdW-DF2": [7.4, 8.1, 8.5], "r²SCAN+rVV10": [6.3, 7.1, 7.8], "optB88-vdW": [4.0, 5.3, 6.2], "RPBE": [4.1, 5.4, 6.3], "range": [3.4, 2.8, 2.3], "range_without_RPBE": [3.4, 2.8, 2.3]}}, "from_the_gas": {"about": "Of an ideal gas that is trapped at every collision, and then either leaves or takes this step, on 15 sites a nm². It assumes a free way to where the path begins, which may be a ready hole in the layer, so the real chance may be orders of magnitude lower.", "collisions_per_site_and_s_at_10_Pa": [5800.0, 5200.0, 4800.0], "log10_chance_per_collision_if_the_way_in_is_free": {"rev-vdW-DF2": [0.0, 0.0, 0.0], "r²SCAN+rVV10": [0.0, 0.0, 0.0], "optB88-vdW": [0.0, 0.0, 0.0], "RPBE": [0.0, 0.0, 0.0], "range": [0.0, 0.0, 0.0], "range_without_RPBE": [0.0, 0.0, 0.0]}}}, "in_rev-vdW-DF2": {"apart": {"RuF5*": "Ru to 1 Ru; F to 1 Si (×4)"}, "along_the_path": {"top": {"eV_against_the_top_on_the_structures_mesh": 0.0, "parting_Ru1–F4_Å": 2.61, "bonded": "Ru to 2 Ru and 1 Si; F to 1 Ru (×2); F to 1 Si (×2)"}, "after": {"eV_against_the_top_on_the_structures_mesh": -0.34, "parting_Ru1–F4_Å": 3.5, "bonded": "Ru to 1 Ru and 2 Si; F to 1 Ru (×2); F to 1 Si (×2)"}}, "at_the_top": {"bonds_to_the_slab_Å": {"Ru1–Si(s)": [2.4], "Ru1–Ru(s)": [2.76, 2.83], "F2–Ru(s)": [2.17], "F4–Si(s)": [1.67], "F5–Ru(s)": [2.17], "F6–Si(s)": [1.72]}, "own_bonds_Å": {"Ru1–F2": 1.95, "Ru1–F3": 1.89, "Ru1–F5": 1.97, "Ru1–F6": 2.27}, "bader_charge_e": -2.21, "bader_charges_e": {"Ru1": 1.11, "F2": -0.56, "F3": -0.54, "F4": -0.84, "F5": -0.57, "F6": -0.81}, "work_function_eV": {"the_layer_alone": 5.34, "with_it": 6.18}, "wavenumbers_cm-1": "21 83 110 136 155 170 173 201 232 255 281 294 302 460 499 520 543 606", "to_the_nearest_spectators_Å": ["F4–H(l) 2.52", "F4–H(l) 2.52", "F6–H(l) 2.59"], "structure_Å": "Ru1 0.00 0.00 2.01; F2 0.48 -1.89 2.00; F3 -0.30 0.31 3.85; F4 0.52 2.55 2.16; F5 1.93 0.40 2.05; F6 -2.00 -1.06 2.12; Si(s) -0.93 0.78 -0.06; Ru(s) 1.78 0.61 -0.10; Ru(s) 0.09 -1.74 -0.13; Si(s) 0.74 3.04 0.58; Si(s) -2.45 -1.49 0.52; H(l) 2.69 3.58 1.40; H(l) 0.71 4.94 1.37; H(l) -4.24 -2.13 1.36"}}, "doubts": ["Some of these results are doubtful; see the notes after them."], "notes_on_the_results": {"doubts": ["On PET-MAD 8 of 56 starts of RuF5* broke up, so it may split where it reaches the slab, as most of those starts put it in a ready hole in the layer. Its state is only the lowest that stayed whole.", "In rev-vdW-DF2 1 of 5 starts of RuF5* on the clean face didn't stay as they were. The lowest of those became RuF4* + F*, 0.22 eV below the given state, which may be short-lived."]}, "run_times": ["a search for a fragment's layers with the learned potential PET-MAD (87 atoms): 1,477 s on 16 vCPUs (AMD EPYC).", "anneals by molecular dynamics, and relaxations with a learned potential, and not DFT (74 atoms): 25 s on one shared H100.", "relaxations with a learned potential, and not DFT (74 atoms): 1 s on one shared H100.", "rev-vdW-DF2 relaxation of a slab in our DFT code, 5 runs (74 atoms): 36 to 71 s each on 16 vCPUs (AMD EPYC).", "rev-vdW-DF2 single point on a slab in our DFT code, with a search for lower electronic states, 3 runs (74 to 80 atoms): 20 to 678 s each on 16 vCPUs (AMD EPYC, Intel Xeon).", "a search for a fragment's poses with the learned potential PET-MAD (70 atoms): 726 s on 16 vCPUs (Intel Xeon).", "a search for a step's saddles with the learned potential PET-MAD, 3 runs (70 to 80 atoms): 859 to 1,387 s each on 16 vCPUs (AMD EPYC, Intel Xeon).", "a search for a fragment's poses among spectators with the learned potential PET-MAD (80 atoms): 531 s on 16 vCPUs (AMD EPYC).", "rev-vdW-DF2 search for a saddle and its ends in our DFT code, with the learned potential PET-MAD choosing the steps, 3 runs (80 atoms): 1,014 to 4,189 s each on 16 vCPUs (AMD EPYC, Intel Xeon).", "r²SCAN+rVV10 single point on a slab in our DFT code, with a search for lower electronic states, 2 runs (74 to 80 atoms): 94 to 213 s each on 16 vCPUs (AMD EPYC, Intel Xeon).", "optB88-vdW single point on a slab in our DFT code, with a search for lower electronic states, 2 runs (74 to 80 atoms): 44 to 87 s each on 16 vCPUs (AMD EPYC, Intel Xeon).", "RPBE single point on a slab in our DFT code, with a search for lower electronic states, 2 runs (74 to 80 atoms): 21 to 54 s each on 16 vCPUs (AMD EPYC, Intel Xeon).", "rev-vdW-DF2 force constants of an adsorbate by finite differences in our DFT code (80 atoms): 763 s on 16 vCPUs (Intel Xeon)."]}